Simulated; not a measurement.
{"formula": "Tl2CdGeTe4", "space_group": "I-42m", "property": "Seebeck coefficient against doping and temperature", "of": {"carriers": "holes"}, "method": {"name": "Boltzmann equation at a constant relaxation time, on HSE06's bands with spin–orbit coupling, as our own script fitted them to its levels and r²SCAN's", "program": "The DFT code and BoltzTraP2 26.3.1", "known_error": "In our tests on 16 doped crystals with gaps under 1 eV in r²SCAN, it missed 66 measured coefficients by 20 μV/K in the median, and nine in ten by under 70."}, "notes": ["BoltzTraP2 interpolated the bands from 174 k-points that symmetry leaves distinct, and misses further points near the edges by about 1 meV.", "Each mass is that of one parabolic band with as many holes and the same conductivity or Seebeck coefficient. Those are of the holes alone, and count the undoped crystal's own among them.", "The values without an axis are for grains of all orientations side by side.", "While one sign of carrier conducts, the coefficient depends on how the relaxation time changes with energy, and not on its length. The second set of values has scattering in proportion to the density of states, which in doped crystals missed measurements by more, nearly always falling short, and sometimes had the wrong sign.", "The highest power factor is sought among the dopings of 10¹⁷ to 10²¹ per cm³ that give the coefficient the carriers' own sign, and leave the Fermi level within 0.5 eV of the gap.", "Doping only moves the Fermi level in the static crystal's bands, which is crude at 10²¹ per cm³. Phonon drag and polarons are left out, and whether the crystal can be so doped or so heated isn't calculated."], "caution": "Some of these results are doubtful; see the notes after them.", "values": {"net_doping_per_cm3": [1e+18, 1e+19, 1e+20, 1e+21], "seebeck_coefficient_microvolt_per_K": {"300 K": [419, 226, 71, 29], "600 K": [469, 307, 129, 54], "900 K": [10, 313, 179, 77]}, "seebeck_coefficient_with_scattering_by_density_of_states_microvolt_per_K": {"300 K": [374, 185, 41, -41], "600 K": [438, 259, 82, -39], "900 K": [179, 283, 118, -26]}, "seebeck_coefficient_by_axis_microvolt_per_K": {"a": {"300 K": [417, 223, 68, 19], "600 K": [473, 302, 124, 34], "900 K": [73, 315, 168, 52]}, "c": {"300 K": [452, 258, 96, 59], "600 K": [432, 352, 172, 108], "900 K": [-232, 300, 244, 139]}}, "conductivity_over_relaxation_time_1e18_per_ohm_m_s": {"300 K": [0.066, 0.65, 5.7, 29], "600 K": [0.061, 0.58, 5.2, 27], "900 K": [0.23, 0.55, 4.6, 25]}, "conductivity_over_relaxation_time_by_axis_1e18_per_ohm_m_s": {"a": {"300 K": [0.092, 0.9, 7.7, 32], "600 K": [0.083, 0.79, 6.9, 30], "900 K": [0.27, 0.72, 5.9, 27]}, "c": {"300 K": [0.013, 0.14, 1.7, 22], "600 K": [0.018, 0.16, 1.8, 22], "900 K": [0.14, 0.21, 1.9, 21]}}, "undoped_seebeck_coefficient_microvolt_per_K": {"300 K": -138, "600 K": -112, "900 K": -102}, "undoped_seebeck_coefficient_with_scattering_by_density_of_states_microvolt_per_K": {"300 K": 49, "600 K": 125, "900 K": 101}, "undoped_seebeck_coefficient_by_axis_microvolt_per_K": {"a": {"300 K": 61, "600 K": -7, "900 K": -35}, "c": {"300 K": -882, "600 K": -479, "900 K": -322}}, "undoped_conductivity_over_relaxation_time_1e18_per_ohm_m_s": {"300 K": 2.1e-05, "600 K": 0.019, "900 K": 0.23}, "undoped_conductivity_over_relaxation_time_by_axis_1e18_per_ohm_m_s": {"a": {"300 K": 2.5e-05, "600 K": 0.022, "900 K": 0.26}, "c": {"300 K": 1.3e-05, "600 K": 0.012, "900 K": 0.16}}, "undoped_carriers_of_each_sign_per_cm3": {"300 K": 140000000000000.0, "600 K": 1.4e+17, "900 K": 2e+18}, "fermi_level_below_the_valence_band_top_eV": {"300 K": [-0.06, 0.0, 0.13, 0.46], "600 K": [-0.18, -0.06, 0.11, 0.43], "900 K": [-0.25, -0.14, 0.07, 0.39]}, "conductivity_mass_in_electron_masses": {"300 K": [0.43, 0.43, 0.49, 0.98], "600 K": [0.48, 0.48, 0.54, 1.0], "900 K": [0.55, 0.56, 0.61, 1.1]}, "seebeck_mass_in_electron_masses": {"300 K": [0.56, 0.56, 0.52, 0.98], "600 K": [0.54, 0.54, 0.54, 0.91], "900 K": [0.56, 0.56, 0.58, 0.89]}, "highest_power_factor_over_relaxation_time_1e10_W_per_m_K2_s": {"300 K": 3.8, "600 K": 8.9, "900 K": 15}, "doping_at_that_power_factor_per_cm3": {"300 K": 3e+19, "600 K": 7e+19, "900 K": 2e+20}, "seebeck_coefficient_at_that_power_factor_microvolt_per_K": {"300 K": 147, "600 K": 153, "900 K": 146}, "gap_of_these_bands_eV": 0.59}, "structure": {"cell": {"a": 8.443, "c": 7.102}, "sites": [["Tl", "4c", 0, 0.5, 0], ["Cd", "2a", 0, 0, 0], ["Ge", "2b", 0, 0, 0.5], ["Te", "8i", 0.174, 0.174, 0.2753]], "relaxed_in": "r²SCAN+rVV10", "starting_structure": "a measured one from the Crystallography Open Database"}, "ground_state": {"method": "r²SCAN+rVV10", "program": "dft", "energy_above_hull_meV_per_atom": 0, "magnetic_order": "none"}, "notes_on_the_results": {"notes": ["The bands are r²SCAN's, corrected by a fit to HSE06's own levels at 36 k-points. Near the edges the fit misses a point that is left out of it by about 2 meV, on average.", "The bands have a gap of 0.59 eV, against a gap of 0.41 eV in r²SCAN with spin–orbit coupling.", "Within 0.3 eV of their top, the valence bands have maxima at the zone-boundary point k = (1, 0, 0) (one valley). Here k is in the reciprocal axes of the conventional cell. Valleys with a barrier of under 15 meV between them count as one.", "The undoped crystal's own electrons and holes change the coefficient by 10 μV/K or more up to 10¹⁸ per cm³ at 600 K and up to 10¹⁹ at 900 K, and the second set's often at heavier doping and lower temperature too. Those values hang on the gap, and on giving electrons and holes the same relaxation time.", "The undoped values hang on the gap, and the coefficient above all on the assumption that electrons and holes have the same relaxation time. At 300, 600 and 900 K the two sets disagree even in its sign, so the bands alone don't settle it. At 300 K they hold only for a perfect crystal, since a real one's defects can outnumber so few carriers. At 300 K the coefficient can be tens of μV/K off, since the sums count no state over 18 kT from the Fermi level.", "The remaining notes are on the crystal's structure and ground state.", "In r²SCAN+rVV10, a gap as narrow as this crystal's is often half the real one, or less."]}, "run_times": {"this_property": ["r²SCAN single point, 2 runs (8 atoms): 12 s (32 k-points) and 21 s (192 k-points) on 4 vCPUs (AMD EPYC).", "r²SCAN single point with band energies, 3 runs (8 atoms, 5×5×5 k-mesh): from 16 s (bands at 14 k-points) to 36 s (bands at 60 k-points) on 4 vCPUs (AMD EPYC), summing to 69 s.", "r²SCAN+SOC single point with band energies, 4 runs (8 atoms, 72 k-points): from 10 s (bands at 7 k-points) to 31 s (bands at 94 k-points) on 16 vCPUs (AMD EPYC), summing to 81 s.", "r²SCAN+SOC single point with band energies (8 atoms, 72 k-points, bands at 6 k-points): 30 s on 4 vCPUs (Intel Xeon).", "Gaussian-process model of a hybrid's correction to the bands, 3 runs: 2 s each on 4 vCPUs (AMD EPYC), summing to 6 s.", "HSE06+SOC single point with band energies, 3 runs (8 atoms, 3×3×3 k-mesh, light settings): from 1.7 min (bands at 9 k-points) to 2.9 min (bands at 12 k-points) on 16 vCPUs (AMD EPYC), summing to 6.2 min.", "BoltzTraP2, band interpolation and Boltzmann transport (8 atoms, 10 bands, 174 irreducible k-points): 12 s on 4 vCPUs (AMD EPYC).", "BoltzTraP2, band interpolation and search for valleys (8 atoms, 10 bands, 174 irreducible k-points): 7 s on 4 vCPUs (AMD EPYC).", "Together these used 2.2 vCPU-hours."]}}